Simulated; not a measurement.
{"formula": "CaLa2O4", "space_group": "Pnma", "property": "Seebeck coefficient against doping and temperature", "of": {"carriers": "electrons"}, "method": {"name": "Boltzmann equation at a constant relaxation time, on HSE06's bands with spin–orbit coupling, as our own script fitted them to its levels and r²SCAN's", "program": "The DFT code and BoltzTraP2 26.3.1", "known_error": "In our only tests with gaps over 1 eV in r²SCAN, on three oxides and TiCoSb, whose gaps reach 2.2 eV, it fell short of all 14 measured coefficients, typically by a third. Our checks add no k-points between the lines that a note describes, so a value can occasionally be off by several times what they show, above all where many bands cross near an edge, as in a supercell."}, "notes": ["Each mass is that of one parabolic band with as many electrons and the same conductivity or Seebeck coefficient.", "The values without an axis are for grains of all orientations side by side.", "While one sign of carrier conducts, the coefficient depends on how the relaxation time changes with energy, and not on its length. The second set of values has scattering in proportion to the density of states, which in doped crystals missed measurements by more, nearly always falling short, and sometimes had the wrong sign.", "The highest power factor is sought among the dopings of 10¹⁷ to 10²¹ per cm³ that give the coefficient the carriers' own sign, and leave the Fermi level within 0.5 eV of the gap.", "Doping only moves the Fermi level in the static crystal's bands, which is crude at 10²¹ per cm³. Phonon drag and polarons are left out, and whether the crystal can be so doped or so heated isn't calculated.", "The remaining notes are on the crystal's structure and ground state.", "The gap in r²SCAN is typically 20 to 30% too narrow, by our tests."], "caution": "The crystal's structure or ground state is in some doubt; see the notes after the results.", "structure": {"cell": {"a": 10.267, "b": 3.614, "c": 11.965}, "sites": [["Ca", "4c", 0.2514, 0.25, 0.1394], ["La", "4c", 0.0643, 0.25, 0.8767], ["La", "4c", 0.1046, 0.25, 0.3914], ["O", "4c", 0.0587, 0.25, 0.5937], ["O", "4c", 0.2668, 0.25, 0.7946], ["O", "4c", 0.3358, 0.25, 0.504], ["O", "4c", 0.5389, 0.25, 0.302]], "relaxed_in": "r²SCAN", "starting_structure": "a guess, made by putting other elements into a known structure and scaling its cell"}, "values": {"net_doping_per_cm3": [1e+18, 1e+19, 1e+20, 1e+21], "seebeck_coefficient_microvolt_per_K": {"300 K": [-509, -313, -137, -33], "600 K": [-604, -406, -217, -67], "900 K": [-657, -459, -265, -94]}, "seebeck_coefficient_with_scattering_by_density_of_states_microvolt_per_K": {"300 K": [-460, -265, -94, 5], "600 K": [-547, -350, -162, -11], "900 K": [-597, -399, -205, -32]}, "seebeck_coefficient_by_axis_microvolt_per_K": {"a": {"300 K": [-508, -312, -138, -36], "600 K": [-611, -413, -225, -77], "900 K": [-668, -470, -276, -106]}, "b": {"300 K": [-506, -310, -133, -28], "600 K": [-594, -397, -206, -62], "900 K": [-648, -450, -256, -96]}, "c": {"300 K": [-511, -315, -138, null], "600 K": [-603, -406, -215, null], "900 K": [-652, -454, null, null]}}, "conductivity_over_relaxation_time_1e18_per_ohm_m_s": {"300 K": [0.025, 0.25, 2.3, 18], "600 K": [0.023, 0.22, 2.2, 17], "900 K": [0.02, 0.2, 1.9, 15]}, "conductivity_over_relaxation_time_by_axis_1e18_per_ohm_m_s": {"a": {"300 K": [0.025, 0.25, 2.3, 21], "600 K": [0.023, 0.23, 2.3, 20], "900 K": [0.021, 0.21, 2.1, 17]}, "b": {"300 K": [0.016, 0.16, 1.5, 9.6], "600 K": [0.014, 0.14, 1.4, 9.0], "900 K": [0.012, 0.12, 1.1, 8.1]}, "c": {"300 K": [0.033, 0.33, 3.2, null], "600 K": [0.03, 0.3, 2.9, null], "900 K": [0.026, 0.26, null, null]}}, "fermi_level_above_the_conduction_band_bottom_eV": {"300 K": [-0.09, -0.03, 0.06, 0.27], "600 K": [-0.24, -0.11, 0.02, 0.25], "900 K": [-0.41, -0.23, -0.04, 0.22]}, "conductivity_mass_in_electron_masses": {"300 K": [1.1, 1.1, 1.2, 1.5], "600 K": [1.2, 1.3, 1.3, 1.7], "900 K": [1.4, 1.4, 1.5, 1.9]}, "seebeck_mass_in_electron_masses": {"300 K": [1.1, 1.1, 1.2, 1.1], "600 K": [1.2, 1.2, 1.2, 1.2], "900 K": [1.2, 1.2, 1.2, 1.1]}, "highest_power_factor_over_relaxation_time_1e10_W_per_m_K2_s": {"300 K": null, "600 K": 12, "900 K": 17}, "doping_at_that_power_factor_per_cm3": {"300 K": null, "600 K": 3e+20, "900 K": 4e+20}, "seebeck_coefficient_at_that_power_factor_microvolt_per_K": {"300 K": null, "600 K": -147, "900 K": -166}, "gap_of_these_bands_eV": 4.49}, "ground_state": {"method": "r²SCAN", "program": "dft", "energy_above_hull_meV_per_atom": 131, "magnetic_order": "none"}, "notes_on_the_results": {"notes": ["The bands are r²SCAN's, corrected by a fit to HSE06's own levels at 38 k-points. Near the edges the fit misses a point that is left out of it by about 5 meV, on average.", "The bands have a gap of 4.49 eV, against a gap of 3.47 eV in r²SCAN with spin–orbit coupling. HSE06 places f bands only roughly, so these results would be unreliable if the narrow f bands of La lay near a band edge, which this calculation doesn't tell.", "Within 0.3 eV of their bottom, the conduction bands have minima at Γ (one valley).", "The sums count the calculated bands' states within 1.2 eV of the band edges, with BoltzTraP2's limit on the Fermi function's argument (fd._FD_XMAX) set to 60. For the second set, our script finds the mean squared velocity at each energy in bins of 0.005 meV, on up to eight randomly shifted k-meshes.", "BoltzTraP2 interpolated the bands from 405 k-points that symmetry leaves distinct, and misses further points near the edges by about 3 meV. The crystal's lattice planes lie up to 12.0 Å apart, so each k-point near a band edge was put on a line of 16 across the zone, at right angles to those planes. As a check, the sums were repeated with lines of half as many, and with a Fourier series that is smoother from one line to the next, each time with other random shifts. That changes the given tables of Seebeck coefficients and conductivities by 5% or less, with a coefficient's size taken as at least 86 μV/K and at most 500. Any that it changes by over 5%, or doesn't give, is null, as is an axis's coefficient wherever its conductivity is. So is any mass or power factor that rests on one, or itself changes by over 10%, or whose best doping isn't settled.", "The remaining notes are on the crystal's structure and ground state.", "The crystal's relaxation moved far from the starting structure."]}, "run_times": {"this_property": ["r²SCAN+SOC single point with band energies, 4 runs (28 atoms, 24 k-points): from 31 s (bands at 8 k-points) to 2.1 min (bands at 58 k-points) on 16 vCPUs (Intel Xeon), summing to 6.0 min.", "Gaussian-process model of a hybrid's correction to the bands, 3 runs: 1 to 2 s each on 4 vCPUs (AMD EPYC), summing to 5 s.", "HSE06+SOC single point with band energies, 5 runs (28 atoms, 12 k-points, bands at 6 k-points, light settings): 2.0 to 5.1 min each on 32 vCPUs (Intel Xeon), summing to 15 min.", "r²SCAN+SOC single point with band energies, 5 runs (28 atoms, 24 k-points): from 2.3 min (bands at 62 k-points) to 4.7 min (bands at 63 k-points) on 16 vCPUs (Intel Xeon), summing to 19 min.", "BoltzTraP2, band interpolation and Boltzmann transport, 3 runs (28 atoms, 27 bands): from 19 s (225 irreducible k-points) to 24 s (405 irreducible k-points) on 4 vCPUs (AMD EPYC), summing to 66 s.", "BoltzTraP2, band interpolation and search for valleys (28 atoms, 27 bands, 99 irreducible k-points): 2 s on 4 vCPUs (AMD EPYC).", "Together these used 15 vCPU-hours."]}}